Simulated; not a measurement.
{"formula": "Ca2FeSbO6", "space_group": "I4/m", "property": "electric field gradients and quadrupole couplings", "method": {"name": "r²SCAN+U (U = 2.5 eV on Fe)", "program": "dft", "known_error": "In our tests on 74 crystals, none a known magnet or with a U, 83 quadrupole couplings lay typically 10% from the measured ones, but small ones can be far off, and in four salts with nearly degenerate d orbitals Fe's Mössbauer splittings were mostly 1.6 to 3 times too large."}, "notes": ["The gradients are for atoms at rest. Vzz is the tensor's principal value of largest size. A coupling is the size of eQVzz/h, for the isotope's tabulated quadrupole moment Q (Stone, IAEA, INDC(NDS)-0833, 2021). A site's number counts its element's sites in the structure's order.", "Spin–orbit coupling is left out, which can move the gradients at and beside Sb. In our tests it moved some heavy elements' by next to nothing, and Bi's in Bi₂Se₃ by over half.", "The gradients are those of the magnetic state, whose order, uneven filling of the orbitals or slight distortion can give a site a gradient or an asymmetry that the structure's symmetry forbids. Where it makes a site's atoms differ, the largest is given. An NQR line leaves out the hyperfine field of that order, which would split it.", "The remaining notes are on the crystal's structure and ground state.", "In our tests on oxides, the gap in r²SCAN with a U missed measured ones by 0.5 eV on average, and was about as often too wide as too narrow.", "r²SCAN+U can choose the wrong magnetic order, or give one to a crystal that really has none."], "caution": "The crystal's structure or ground state is in some doubt; see the notes after the results.", "values": {"sites": {"Ca": {"Vzz_1e21_V_per_m2": -3.97, "asymmetry": 0.0, "isotope": "43Ca", "quadrupole_coupling_size_MHz": 3.92, "highest_NQR_line_MHz": 0.84}, "Fe": {"Vzz_1e21_V_per_m2": 0.22, "asymmetry": 0.0}, "Sb": {"Vzz_1e21_V_per_m2": 1.65, "asymmetry": 0.0, "Vzz_axis": "along c (towards a neighbouring O)", "isotope": "121Sb", "quadrupole_coupling_size_MHz": 21.7, "highest_NQR_line_MHz": 6.5}, "O1": {"Vzz_1e21_V_per_m2": 8.24, "asymmetry": 0.0, "isotope": "17O", "quadrupole_coupling_size_MHz": 5.1, "highest_NQR_line_MHz": 1.53}, "O2": {"Vzz_1e21_V_per_m2": 8.73, "asymmetry": 0.11, "isotope": "17O", "quadrupole_coupling_size_MHz": 5.4, "highest_NQR_line_MHz": 1.62}}}, "structure": {"cell": {"a": 5.449, "c": 7.911}, "sites": [["Ca", "4d", 0, 0.5, 0.25], ["Fe", "2a", 0, 0, 0], ["Sb", "2b", 0, 0, 0.5], ["O", "4e", 0, 0, 0.2513], ["O", "8h", 0.1877, 0.3172, 0]], "relaxed_in": "r²SCAN+U (U = 2.5 eV on Fe)", "starting_structure": "a calculated one from the Alexandria database"}, "ground_state": {"method": "r²SCAN+U", "program": "dft", "energy_above_hull_meV_per_atom": 38, "magnetic_order": "antiferromagnetic"}, "notes_on_the_results": {"notes": ["By Löwdin's projections, Sb's p orbital along the axis of Vzz holds 0.60 electrons, and the two across it 0.60 each on average. These counts move charge from anions to cations, so they compare only between sites with like neighbours, and to about 0.03 electron. In our tests an imbalance of under 0.2 electron followed the gradient poorly.", "The remaining notes are on the crystal's structure and ground state.", "The crystal lies 38 meV per atom above another structure of this formula, one from the Materials Project in space group P2_1/c."]}, "run_times": {"this_property": ["r²SCAN+U single point with electric field gradients (20 atoms, 150 k-points, spin-polarised): 11 s on 16 vCPUs (AMD EPYC).", "r²SCAN+U single point (20 atoms, 150 k-points, spin-polarised): 12 s on 16 vCPUs (AMD EPYC).", "Together these used 6.1 vCPU-minutes."]}}